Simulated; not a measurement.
{"formula": "Y7Ta3O18", "space_group": "P-1", "property": "band gap", "method": {"name": "HSE06, without phonons or spin–orbit coupling, but for the values that name the coupling", "program": "dft"}, "notes": ["The change that spin–orbit coupling makes to the gap is from HSE06 made self-consistent with it.", "Coordinates of k are in the reciprocal axes of the conventional cell."], "values": {"band_gap_eV": 4.55, "gap_type": "indirect", "valence_top_at": "zone-boundary point k = (0.5, 0.5, 0)", "conduction_bottom_at": "Γ", "least_direct_gap_eV": 4.73, "least_direct_gap_at": "Γ", "band_gap_with_spin_orbit_eV": 4.53, "least_direct_gap_with_spin_orbit_eV": 4.69}, "structure": {"cell": {"a": 6.388, "b": 6.382, "c": 18.588, "alpha": 89.93, "beta": 90.02, "gamma": 70.53}, "sites": [["Y", "1a", 0, 0, 0], ["Y", "1g", 0, 0.5, 0.5], ["Y", "2i", -0.0052, 0.0098, 0.3945], ["Y", "2i", -0.0179, 0.017, 0.8012], ["Y", "2i", 0.0316, 0.5038, 0.3015], ["Y", "2i", 0.0347, 0.5016, 0.899], ["Y", "2i", 0.5005, 0.9641, 0.0996], ["Y", "2i", 0.4966, 0.9685, 0.7002], ["Ta", "1e", 0.5, 0.5, 0], ["Ta", "1f", 0.5, 0, 0.5], ["Ta", "2i", 0.4977, 0.5009, 0.4113], ["Ta", "2i", 0.5017, 0.4967, 0.2039], ["O", "2i", 0.1305, 0.1296, 0.0992], ["O", "2i", 0.1301, 0.1282, 0.7052], ["O", "2i", 0.1398, 0.138, 0.3019], ["O", "2i", 0.1362, 0.1375, 0.899], ["O", "2i", 0.1567, 0.623, 0.4061], ["O", "2i", 0.1708, 0.1119, 0.4907], ["O", "2i", 0.1751, 0.5735, 0.1905], ["O", "2i", 0.178, 0.5706, 0.013], ["O", "2i", 0.1797, 0.5715, 0.7854], ["O", "2i", 0.1762, 0.5826, 0.606], ["O", "2i", 0.4037, 0.3695, 0.4987], ["O", "2i", 0.4, 0.8565, 0.5922], ["O", "2i", 0.4185, 0.8254, 0.2121], ["O", "2i", 0.4251, 0.8234, 0.9877], ["O", "2i", 0.4436, 0.8158, 0.8126], ["O", "2i", 0.4349, 0.4369, 0.8987], ["O", "2i", 0.4499, 0.8258, 0.3956], ["O", "2i", 0.4436, 0.4387, 0.3064]], "relaxed_in": "r²SCAN", "starting_structure": "a calculated one from the Materials Project"}, "ground_state": {"method": "r²SCAN", "program": "dft", "energy_above_hull_meV_per_atom": 30, "band_gap_eV": 3.45, "band_gap_with_spin_orbit_eV": 3.43, "magnetic_order": "none"}, "notes_on_the_results": {"on_the_method": {"known_error": "In our tests on 35 oxides of early transition metals to which it gave over 4 eV, HSE06's gap was always wider than the measured one, mostly an edge of absorption, by 1.0 eV on average."}}, "run_times": {"this_property": ["HSE06 single point with band energies, 2 runs (56 atoms, 9 k-points): 74 s (bands at 10 k-points) and 84 s (bands at 1 k-point) on 32 vCPUs (AMD EPYC).", "HSE06+SOC single point with band energies (56 atoms, 9 k-points, bands at 1 k-point): 3.4 min on 32 vCPUs (AMD EPYC).", "Together these used 3.2 vCPU-hours."]}}